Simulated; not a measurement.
{"formula": "MnSnO(PO4)", "space_group": "P-1", "property": "Bader charges", "method": {"name": "r²SCAN+U (U = 1.7 eV on Mn), with Bader's analysis of the density", "program": "our DFT code", "known_error": "In our tests on over 100 crystals, our DFT code's and VASP's mean charges of an element differed by 0.01 e in the median, and by about 0.3 e at most, in perchlorates, where our DFT code's match a calculation with all the electrons."}, "notes": ["Sites are numbered by element in the order of the structure's list, and are given only where an element's atoms differ by 0.05 e or more.", "A Bader charge is not an oxidation state: in a salt it's usually smaller, and in an alloy it also counts how the atoms share the space.", "Our own script averages the atoms' charges, and gives any maximum of the density on a bond between two like atoms of a non-metal or metalloid to those atoms.", "The values leave out spin–orbit coupling.", "The remaining notes are on the crystal's structure and ground state.", "In our tests on oxides of divalent Mn or Ni, the gap in r²SCAN with a U was mostly too narrow, by up to 1.8 eV.", "r²SCAN+U can choose the wrong magnetic order, or give one to a crystal that really has none."], "structure": {"cell": {"a": 5.248, "b": 6.229, "c": 6.494, "alpha": 104.55, "beta": 110.14, "gamma": 97.89}, "sites": [["Mn", "2i", 0.1648, 0.1134, 0.2923], ["Sn", "2i", 0.4167, 0.7231, 0.9727], ["P", "2i", 0.1729, 0.6658, 0.3869], ["O", "2i", 0.0451, 0.4196, 0.2131], ["O", "2i", 0.0601, 0.2295, 0.5838], ["O", "2i", 0.2485, 0.0152, 0.9561], ["O", "2i", 0.335, 0.8091, 0.2846], ["O", "2i", 0.3975, 0.6726, 0.6189]], "relaxed_in": "r²SCAN+U (U = 1.7 eV on Mn)", "starting_structure": "a calculated one from the Open Quantum Materials Database"}, "values": {"mean_charges_e": {"Mn": 1.6, "Sn": 2.0, "P": 3.87, "O": -1.49}, "charges_of_unlike_sites_e": {"O1": -1.53, "O2": -1.57, "O3": -1.31, "O4": -1.53, "O5": -1.53}, "mean_basin_volumes_Å3": {"Mn": 9.8, "Sn": 15.0, "P": 2.8, "O": 13.2}}, "ground_state": {"method": "r²SCAN+U", "program": "our DFT code", "energy_above_hull_meV_per_atom": 56, "magnetic_order": "antiferromagnetic"}, "run_times": {"this_property": ["Our DFT code, r²SCAN+U single point with Bader charges (32 atoms, 120 k-points, spin-polarised): 66 s on 16 vCPUs (AMD EPYC)."]}}